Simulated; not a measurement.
{"formula": "InGa3Se4", "space_group": "P6_3mc", "property": "point defect", "of": {"defect": "Se vacancy", "site": ["Se", "2b", "1/3", "2/3", 0.4577]}, "method": {"name": "DD-RSH-CAM supercell at one k-point, with the atoms held where r²SCAN+rVV10 left them after a search in PBEsol, and corrected for its size", "program": "VASP 6.6.1, with our DFT code for the band gap and the permittivities, and pydefect 0.10.1 for the correction", "known_error": "Seven anion vacancies' levels were 0.2 eV from measured ones on average."}, "notes": ["The exact exchange is cut off at 9.6 Å, the radius of a sphere of the supercell's volume, but the nearest images lie only 11.4 Å apart. A bond's or an ion's electrons spread over an Å or two, so they partly exchange with their own copies, which lowers the valence band, and can put a level in DD-RSH-CAM too high in the gap by perhaps 0.2 eV.", "The remaining notes are on the crystal's structure and ground state.", "The gap in r²SCAN+rVV10 is typically 20 to 30% too narrow, by our tests."], "caution": "Some of these results are doubtful; see the notes after them.", "structure": {"cell": {"a": 3.814, "c": 32.636}, "sites": [["In", "2a", 0, 0, 0], ["Ga", "2a", 0, 0, 0.08], ["Ga", "2b", "1/3", "2/3", 0.249], ["Ga", "2b", "1/3", "2/3", 0.3236], ["Se", "2a", 0, 0, 0.2143], ["Se", "2a", 0, 0, 0.3581], ["Se", "2b", "1/3", "2/3", 0.4577], ["Se", "2b", "1/3", "2/3", 0.6148]], "relaxed_in": "r²SCAN+rVV10", "starting_structure": "a calculated one, made by putting other elements into a structure from the Materials Project or the Crystallography Open Database and relaxing it with the learned potential PET-OMat"}, "values": {"stable_charges": null, "transition_levels": null}, "ground_state": {"method": "r²SCAN+rVV10", "program": "our DFT code", "energy_above_hull_meV_per_atom": 19, "magnetic_order": "none"}, "notes_on_the_results": {"notes": ["Charges from +2 to −2 were calculated, in a supercell of 144 atoms whose images lie 11.4 Å apart. There, at one mean-value k-point, away from Γ, VASP relaxed 16 defect structures with PBEsol, and then, with r²SCAN+rVV10, the best at each charge that the defect held. A relaxation stops, often at its first step in the second functional, once it is predicted to gain under 4 meV more in the first or 8 meV in the second, and that gain is counted. One that runs out of steps may have up to 50 meV left. The size correction (after Kumagai and Oba) uses a static permittivity taken as 6.5 to 10.6 by axis. In our DFT code's perturbation theory with r²SCAN a polar vibration is too near zero in frequency to fix the permittivity, and that vibration is taken as real and very soft. Of three sites it is on the one that is lowest at a charge of 0, by 1.47 and 1.47 eV in PBEsol. Its other charges were started only there, and on another site its levels may differ. Of the four sites that Se has, only three were calculated.", "VASP then ran DD-RSH-CAM on three of the defect's structures and on the perfect cell, with the atoms held. Those are the states that were stable in r²SCAN or might become so, and the hybrid hasn't tested any other charge. The valence-band top is the perfect cell's highest level, moved by r²SCAN's step from its k-point to the true top, and the gap of 1.9 eV is DD-RSH-CAM's by our DFT code. DD-RSH-CAM's share of exact exchange falls from 100% at short range to 14% at long range, which is the inverse of the crystal's electronic permittivity, and is half way between at 0.4 Å.", "Its levels in DD-RSH-CAM aren't settled, since not every run finished soundly.", "Counting from the valence-band top, the study from r²SCAN+rVV10's energies, in HSE06's gap of 1.5 eV, has (0/−1) at 1.32 eV; (−1/−2) at 1.34 eV. That puts (0/−1) 0.23 eV and (−1/−2) 0.21 eV below HSE06's conduction-band bottom. Not all of that study's levels are settled.", "These further numbers aren't settled. By DD-RSH-CAM's own states, at 0 and −1, (0/−1) lies 0.21 eV below the conduction-band bottom."]}, "run_times": {"this_property": ["Our DFT code, r²SCAN DFPT permittivity and Born charges with their ground state (16 atoms, 64 k-points, 128-point k-mesh for the density and further k-points of its own for the field's response): 9.0 min on 4 vCPUs (Intel Xeon Platinum 8175M).", "Our DFT code, RPA@r²SCAN dielectric matrix at one q-point with its ground state (16 atoms, 4 k-points, 1,715 empty bands, 150 eV screening cutoff): 1.8 min on 16 vCPUs (Intel Xeon).", "Our DFT code, DD-RSH-CAM single point (16 atoms, 49 k-points): 2.4 min on 16 vCPUs (Intel Xeon).", "Our DFT code, DD-RSH-CAM's screened stand-in single point with band energies (16 atoms, 49 k-points, bands at 2 k-points): 3.1 min on 16 vCPUs (Intel Xeon).", "Our DFT code, r²SCAN single point, 2 runs (16 atoms): 16 s (36 k-points) and 46 s (200 k-points) on 4 vCPUs (AMD EPYC).", "Our DFT code, r²SCAN single point with band energies (16 atoms, 36 k-points, bands at 42 k-points): 21 s on 16 vCPUs (AMD EPYC).", "Our DFT code, r²SCAN single point with band energies (16 atoms, 36 k-points, bands at 3 k-points): 16 s on 4 vCPUs (AMD EPYC).", "Our DFT code, HSE06 single point with band energies (16 atoms, 49 k-points, bands at 2 k-points): 2.1 min on 16 vCPUs (Intel Xeon).", "Our DFT code, r²SCAN single point with band energies (16 atoms, 64 k-points, bands at 4 k-points): 37 s on 4 vCPUs (Intel Xeon).", "Our DFT code, r²SCAN DFPT Γ-point phonons, permittivity and Born charges with their ground state (16 atoms, 64 k-points, 128-point k-mesh for the density and further k-points of its own for the field's response): 3.9 min on 16 vCPUs (Intel Xeon).", "pydefect, finite-size charge corrections, 14 runs: 2 to 5 s each on 4 vCPUs, summing to 44 s.", "Its runs, timed or not, include those on the perfect crystal, and the semilocal search for the defect's structures."]}}